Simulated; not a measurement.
{"formula": "NdCuO2", "space_group": "R-3m", "property": "dielectric response", "method": {"name": "r²SCAN perturbation theory, at 0 K", "program": "our DFT code", "known_error": "In our tests against measurements, in r²SCAN, electronic permittivities under 5, in transition metals' compounds, were typically 10% off (4 crystals), and static ones under 20 were 4% off (85, mostly measured at room temperature); in oxides with 4f in the core, three electronic ones were within 7% and four static ones under 30 were 1 to 22% off."}, "notes": ["Our six compounds of Cu had electronic permittivities 15 to 38% too high.", "The indices and the reflectance, at normal incidence, hold well below the gap and above the vibrations, and the polarisability is by Clausius and Mossotti's relation. A single permittivity is a mean over directions, and the single index and the reflectance follow from the mean electronic permittivity. The principal indices are listed lowest first, and the birefringence is their spread.", "Tensors have x along a and y in the plane of a and b, and a Born tensor is that of the atom at its site's listed position, with a row for each direction of the field.", "The listed frequencies are harmonic, at Γ and transverse, with each degenerate set given once. Stability away from Γ wasn't calculated.", "The remaining notes are on the crystal's structure and ground state.", "Nd is calculated as trivalent, with its 4f electrons held in the core, so their moment and levels are left out. Its PAW file is pslibrary's, regenerated with an added f projector that was set by agreement with VASP.", "r²SCAN binds monovalent Cu in oxides too weakly against divalent Cu and the metal, by about 0.1 eV for each Cu atom in our test against measurement. So it makes Cu₂O unstable against CuO and Cu, though the real one is stable.", "r²SCAN puts Cu's and Ag's filled d levels too high, so such a compound's gap is typically 0.8 to 1.5 eV too narrow, and can close."], "values": {"static_permittivity": 11.6, "electronic_permittivity": 4.64, "ionic_permittivity": 6.98, "refractive_index": 2.16, "principal_refractive_indices": [2.057, 2.203, 2.203], "birefringence": 0.145, "reflectance_below_the_gap": 0.134, "electronic_polarisability_Å3_per_formula_unit": 9.02, "static_permittivity_tensor": [[13.2, 0, 0], [0, 13.2, 0], [0, 0, 8.4]], "electronic_permittivity_tensor": [[4.85, 0, 0], [0, 4.85, 0], [0, 0, 4.23]], "born_charges_e": [{"site": "Nd", "mean": 4.17, "tensor": [[4.53, 0, 0], [0, 4.53, 0], [0, 0, 3.44]]}, {"site": "Cu", "mean": 0.26, "tensor": [[-0.29, 0, 0], [0, -0.29, 0], [0, 0, 1.35]]}, {"site": "O", "mean": -2.21, "tensor": [[-2.12, 0, 0], [0, -2.12, 0], [0, 0, -2.4]]}], "infrared_active_frequencies_cm-1": [114, 201, 296, 620], "permittivity_that_each_adds": [2.07, 0.98, 3.52, 0.41], "other_optical_frequencies_cm-1": [357, 667], "highest_polar_longitudinal_frequency_cm-1": 710}, "structure": {"cell": {"a": 3.746, "c": 17.009}, "sites": [["Nd", "3a", 0, 0, 0], ["Cu", "3b", 0, 0, 0.5], ["O", "6c", 0, 0, 0.3943]], "relaxed_in": "r²SCAN", "starting_structure": "a measured one from the Crystallography Open Database"}, "ground_state": {"method": "r²SCAN", "program": "our DFT code", "energy_above_hull_meV_per_atom": 38, "magnetic_order_without_4f_moments": "none"}, "notes_on_the_results": {"notes": ["Of the 6.98 that the ions add to the mean permittivity, 3.52 comes from the vibration at 296 cm⁻¹ (kinetic energy 87% O), 2.07 from that at 114 cm⁻¹ (69% Cu and 31% Nd) and 0.98 from that at 201 cm⁻¹ (44% Cu, 40% Nd and 16% O). The polar vibrations' mean frequency, weighted by what each adds and taken over inverse squares, is 176 cm⁻¹.", "The lowest optical vibration's kinetic energy is 69% Cu and 31% Nd, and the highest one's 100% O.", "The structure's symmetry forbids piezoelectricity."]}, "run_times": {"this_property": ["Our DFT code, r²SCAN DFPT Γ-point phonons, permittivity and Born charges with their ground state (4 atoms, 196 k-points, 256-point k-mesh for the field's response in a reduced basis, 1,944-point k-mesh for the sum of the electric susceptibility): 3.0 min on 4 vCPUs (AMD EPYC)."]}}